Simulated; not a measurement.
{"formula": "Sr2Mg2P3", "space_group": "C2/m", "property": "effective masses", "method": {"name": "r²SCAN without spin–orbit coupling or phonons, as the bare bands' conductivity masses, averaged over each edge's carriers at 300 K", "program": "The DFT code and BoltzTraP2 26.3.1", "known_error": "In our tests against HSE06 with spin–orbit coupling, r²SCAN's mean masses were 8% off for the electrons of 12 semiconductors and 13% off for the holes of nine, which were mostly too light."}, "notes": ["A carrier's mass is the harmonic mean over directions.", "The distance to the next band is the least at one k-point, among the states within 0.1 eV of the edge.", "Coordinates of k are in the reciprocal axes of the conventional cell."], "structure": {"cell": {"a": 16.12, "b": 4.31, "c": 12.034, "beta": 126.3}, "sites": [["Sr", "4i", 0.1151, 0, 0.4643], ["Sr", "4i", 0.2285, 0, 0.8295], ["Mg", "4i", 0.0883, 0, 0.1552], ["Mg", "4i", 0.4604, 0, 0.1834], ["P", "4i", 0.1152, 0, 0.9633], ["P", "4i", 0.3481, 0, 0.6992], ["P", "4i", 0.4326, 0, 0.3856]], "relaxed_in": "r²SCAN", "starting_structure": "a calculated one from the Alexandria database"}, "values": {"electron_mass_mₑ": 0.65, "electron_masses_by_direction_mₑ": {"along b": 0.36, "at 12° from the normal to the bc plane": 0.63, "at 12° from c": 4.1}, "electron_density_of_states_mass_mₑ": 0.92, "effective_density_of_conduction_states_at_300_K_per_cm3": 2.2e+19, "conduction_bottom_at": "zone-boundary point k = (1, 0, −0.5)", "distance_to_the_next_conduction_band_eV": 0.59, "hole_mass_mₑ": 0.7, "hole_masses_by_direction_mₑ": {"along b": 0.3, "at 9° from the normal to the ab plane": 1.3, "at 9° from a": 4.9}, "hole_density_of_states_mass_mₑ": 1.2, "effective_density_of_valence_states_at_300_K_per_cm3": 3.1e+19, "valence_top_at": "zone-boundary point k = (1, 0, 0)", "distance_to_the_next_valence_band_eV": 0.49}, "ground_state": {"method": "r²SCAN", "program": "dft", "energy_above_hull_meV_per_atom": 32, "magnetic_order": "none"}, "notes_on_the_results": {"notes": ["The remaining notes are on the crystal's structure and ground state.", "At its size, the gap in r²SCAN is typically 20 to 40% too narrow, by our tests, and can be under half the real one."]}, "run_times": {"this_property": ["r²SCAN single point with band energies, 6 runs (14 atoms, 81 k-points): from 7 s (bands at 56 k-points) to 26 s (bands at 320 k-points) on 16 vCPUs (AMD EPYC), summing to 98 s.", "BoltzTraP2, band interpolation and Boltzmann transport (14 atoms, 3 bands, 648 irreducible k-points): 33 s on 4 vCPUs (Intel Xeon).", "Together these used 28 vCPU-minutes."]}}